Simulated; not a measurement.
{"formula": "RbTlRhF6", "space_group": "P312", "property": "refractive index and optical absorption", "method": {"name": "r²SCAN by independent particles, moved to HSE06's gap, without excitons, local fields, phonons or spin–orbit coupling", "program": "dft", "known_error": "We have no test on magnets, and in our tests on 54 other crystals with direct gaps over 1.2 eV, it missed the refractive index measured below the gap by 3% on average."}, "notes": ["Spin–orbit coupling, which is left out, may change the gap and this spectrum.", "The onsets share the error of HSE06's gap. In our one test on a magnet of a 4d or 5d metal HSE06's gap was about 2 eV wider than the measured one, and in 44 magnetic insulators of 3d metals it missed by 0.7 eV on average.", "The remaining notes are on the crystal's structure and ground state.", "The magnetic orders were compared without spin–orbit coupling, which is strong on Rh, and can change which is lowest.", "r²SCAN can choose the wrong magnetic order, or give one to a crystal that really has none."], "caution": "Some of these results are doubtful; see the notes after them.", "values": {"refractive_index_at_long_wavelengths": 2.81, "electronic_permittivity": 8.52, "refractive_index_at_589_nm": 0.89, "refractive_index_at_589_nm_by_polarisation": {"across c": 0.52, "along c": 1.64}, "birefringence_at_long_wavelengths": 1.663, "birefringence_at_589_nm": 1.124, "abbe_number": null, "onset_of_direct_absorption_at_1_per_μm_eV": 0.93, "onset_above_band_gap_eV": 0.13, "onset_of_direct_absorption_at_10_per_μm_eV": 0.93, "direct_absorption_at_589_nm_per_μm": 0.0093, "efficiency_of_an_ideal_solar_cell_0.5_μm_thick_by_direct_absorption_percent": 7.1}, "structure": {"cell": {"a": 6.218, "c": 5.373}, "sites": [["Rb", "1a", 0, 0, 0], ["Tl", "1d", "1/3", "2/3", 0.5], ["Rh", "1f", "2/3", "1/3", 0.5], ["F", "6l", 0.408, 0.0761, 0.7022]], "relaxed_in": "r²SCAN", "starting_structure": "a calculated one from the Alexandria database"}, "ground_state": {"method": "r²SCAN", "program": "dft", "energy_above_hull_meV_per_atom": 65, "magnetic_order": "antiferromagnetic"}, "notes_on_the_results": {"notes": ["Every transition is moved up by 0.53 eV, which makes the least direct gap 0.93 eV, as in HSE06. The band gap in HSE06 is 0.81 eV, and without phonons nothing is absorbed between the two.", "The transition across r²SCAN's least direct gap is weak: its Kane energy 2|p|²/m is 0.06 eV, as a mean over polarisations (0.09 across c and 0.00 along c). No transition at that point up to 3.0 eV higher has a mean Kane energy of 1 eV. But absorption is strong just above that gap, so the transition across the least direct gap doesn't describe the edge.", "Up to 8 eV, the mean ε₂, smoothed by 0.1 eV, has 5 peaks, of which the lowest in energy and the most prominent are 34 at 1.0 eV, 1.7 at 4.1 eV, 3.8 at 6.9 eV and 9.0 at 7.8 eV.", "Light of 589 nm lies above the direct gap, so the index there is the real part of a complex one, which we haven't tested and which can change fast with the wavelength. The mean index rises by 0.7716 from 656 to 486 nm, for an Abbe number of -0.1, which doesn't count, since the crystal absorbs at or near those wavelengths.", "The mean indices, the absorption, its onsets and the efficiency are from n and k averaged over the three principal polarisations, whose permittivities are the eigenvalues of the complex tensor. The electronic permittivity is the mean of those eigenvalues in the static limit, and so needn't be the mean index squared. At 589 nm the three polarisations have indices of 0.52, 0.52 and 1.64, and coefficients 4πk/λ of 0.01, 0.01 and under 0.01 per μm. Where the polarisations differ much, a real film or powder can be far from their mean, depending on its grains' size and orientation.", "Sunlight (AM1.5G) offers 54.0 mA/cm² above the band gap of 0.81 eV, of which a film 500 nm thick on a mirror, with no reflection at its front, absorbs 15.7 by direct transitions. With only the radiative loss of a perfect absorber with that gap, a film's efficiency would be 7.1%. That is as uncertain as the absorption near the edge.", "At photon energies where a polarisation has a negative ε₁ and an ε₂ under 0.05, it reflects light and hardly absorbs it, so its k counts as zero in the absorption, the onsets and the efficiency. That holds for a uniform film, and for these smeared lines, which have no far tails. Lines with tails could absorb much of that light, and so could a film of very fine grains, unless all three ε₁ are negative. Counting that k would raise the efficiency from 7.1 to 18.9%. Part of the solar current comes from photon energies at which a polarisation has a negative ε₁, and a flat face would reflect over 90% of its light. Leaving those k out would lower the efficiency from 7.1 to 5.5%.", "The shift exceeds the gap that it corrects, so the strength of the absorption near the edge is uncertain. Where that absorption is strong, the index is uncertain too, even at long wavelengths. In a magnet one shift for all transitions is crude, and those within an ion's own shell, which colour many such crystals, are missing. With Tl, spin–orbit coupling could lower the edge by anything from almost nothing to about 1.2 eV, and no value from this spectrum is corrected for that. If p, d or f levels of Tl form a band edge, spin–orbit coupling mixes them, which can brighten a weak or forbidden transition, though not one that parity forbids.", "The remaining notes are on the crystal's structure and ground state.", "Without a U, the gap in r²SCAN of a compound with moments on an open d shell can be several times too narrow."]}, "run_times": {"this_property": ["HSE06 single point (18 atoms, 32 k-points, spin-polarised): 20 s on 16 vCPUs (AMD EPYC).", "HSE06 single point (18 atoms, 32 k-points, spin-polarised): 29 s on 32 vCPUs (Intel Xeon).", "PBEsol+U single point, 6 runs (18 atoms, 12 k-points, spin-polarised): 9 to 13 s each on 4 vCPUs (Intel Xeon), summing to 70 s.", "PBEsol+U search for the lowest filling of the orbitals (18 atoms, 12 k-points, spin-polarised, light settings): 9 s on 4 vCPUs (Intel Xeon).", "r²SCAN single point with independent-particle optics (18 atoms, 144 k-points, 161 bands, k·p interpolation between the k-points, spin-polarised): 75 s on 16 vCPUs (Intel Xeon).", "r²SCAN single point with independent-particle optics (18 atoms, 144 k-points, 1 k-point for the optics, 32 empty bands, spin-polarised): 37 s on 16 vCPUs (Intel Xeon).", "Together these used 56 vCPU-minutes."]}}